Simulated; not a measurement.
{"formula": "KTaCl6", "space_group": "C2/c", "property": "electric field gradients and quadrupole couplings", "method": {"name": "r²SCAN+rVV10", "program": "dft", "known_error": "In our tests on 74 crystals, 83 quadrupole couplings of various elements lay typically 10% from the measured ones, and within 25% four times in five, though small ones can be far off."}, "notes": ["The gradients are for atoms at rest. Vzz is the tensor's principal value of largest size. A coupling is the size of eQVzz/h, for the isotope's tabulated quadrupole moment Q (Stone, IAEA, INDC(NDS)-0833, 2021). A site's number counts its element's sites in the structure's order.", "Spin–orbit coupling is left out, which can move the gradients at and beside Ta. In our tests it moved some heavy elements' by next to nothing, and Bi's in Bi₂Se₃ by over half.", "The remaining notes are on the crystal's structure and ground state.", "The gap of a halide in r²SCAN+rVV10 is typically 25 to 35% too narrow, by our tests."], "caution": "Some of these results are doubtful; see the notes after them.", "structure": {"cell": {"a": 11.735, "b": 6.111, "c": 11.823, "beta": 101.77}, "sites": [["K", "4e", 0, 0.09, 0.25], ["Ta", "4c", 0.25, 0.25, 0], ["Cl", "8f", 0.0767, 0.4033, 0.8933], ["Cl", "8f", 0.1453, 0.0649, 0.5319], ["Cl", "8f", 0.2132, 0.4077, 0.1709]], "relaxed_in": "r²SCAN+rVV10", "starting_structure": "a calculated one from the Materials Project"}, "values": {"sites": {"K": {"Vzz_1e21_V_per_m2": 0.116, "asymmetry": 0.7, "isotope": "39K", "quadrupole_coupling_size_MHz": 0.17, "highest_NQR_line_MHz": 0.092}, "Ta": {"Vzz_1e21_V_per_m2": 0.4, "asymmetry": 0.87, "isotope": "181Ta", "quadrupole_coupling_size_MHz": 30.3, "highest_NQR_line_MHz": 5.97}, "Cl1": {"Vzz_1e21_V_per_m2": 8.39, "asymmetry": 0.21, "Vzz_axis": "towards a neighbouring Ta", "isotope": "35Cl", "quadrupole_coupling_size_MHz": 16.6, "highest_NQR_line_MHz": 8.34}, "Cl2": {"Vzz_1e21_V_per_m2": 7.66, "asymmetry": 0.24, "Vzz_axis": "towards a neighbouring Ta", "isotope": "35Cl", "quadrupole_coupling_size_MHz": 15.1, "highest_NQR_line_MHz": 7.64}, "Cl3": {"Vzz_1e21_V_per_m2": 7.78, "asymmetry": 0.36, "Vzz_axis": "towards a neighbouring Ta", "isotope": "35Cl", "quadrupole_coupling_size_MHz": 15.4, "highest_NQR_line_MHz": 7.85}}}, "ground_state": {"method": "r²SCAN+rVV10", "program": "dft", "energy_above_hull_meV_per_atom": 0, "magnetic_order": "none"}, "notes_on_the_results": {"notes": ["By Löwdin's projections, Cl1's p orbital along the axis of Vzz holds 1.70 electrons, and the two across it 1.84 each on average; Cl2's p orbital along the axis of Vzz holds 1.70 electrons, and the two across it 1.84 each on average; Cl3's p orbital along the axis of Vzz holds 1.70 electrons, and the two across it 1.84 each on average. These counts move charge from anions to cations, so they compare only between sites with like neighbours, and to about 0.03 electron. In our tests an imbalance of under 0.2 electron followed the gradient poorly.", "Where the asymmetry is near 1, Vzz's sign and axis say little."]}, "run_times": {"this_property": ["r²SCAN+rVV10 single point with electric field gradients (16 atoms, 98 k-points): 12 s on 16 vCPUs (Intel Xeon).", "r²SCAN+rVV10 single point (16 atoms, 98 k-points): 26 s on 16 vCPUs (Intel Xeon).", "Together these used 10 vCPU-minutes."]}}